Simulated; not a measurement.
{"title": "The resistivity that dilute Ag adds to Al3Sc", "method": "Plane-wave PAW DFT in our DFT code, at 570 eV with a Fermi–Dirac smearing of 0.1 eV. In a small cell of 64 sites, r²SCAN relaxed each defect from one or more shaken starts with no symmetry, and the lowest end was searched for lower electronic and magnetic states in each functional but LAK, which is run without spin, and only where r²SCAN finds no moment. A moment that gains under 0.01 eV is dropped. That form, and up to two within 0.2 eV of it, were then relaxed with their symmetry held in a large cell of 216 sites at the crystal's own lattice, which chose between them. The resistivity is that of a lone defect in the infinite metal, to all orders in the large cell's self-consistent potential (on 4×4×4 k-points), and is averaged over its equivalent sites and orientations. One at.% is one defect for each 100 of the crystal's atoms. PBEsol, RPBE and LAK take the same structure, scaled to their own volume of the crystal. It's the cold, dilute limit, with no phonons, clusters or Kondo effect, and with no spin–orbit coupling unless that is named.", "our tests": "In our r²SCAN tests on about ten symmetric defects in six good metals, a denser mesh or a smearing of 0.04 eV changed the resistivity by at most 2%, and a cell of half the size by at most 4% (or 5% for one very weak scatterer). On 28 impurities' places, about twice as many fresh starts of the same kinds found nothing lower by more than about 0.01 eV, but other kinds of start often did. The functionals' spread is no bound on the error. Where H, B, C, N, O, F, P, S, Cl or Ar stands for a host atom, it was also searched from farther off that site. That found a lower form or pair at about one site in five, as their records say. Other guests had that search only in a few roomy hosts. About 600 of the searched sites also had a wider search in VASP, which led to a still lower form or pair at about 4% of them, so some of the rest probably have one too.", "lab check": "This method passed its lab check on elemental metals. The main method differed from the measured residual resistivities of 67 solutes and vacancies, in 12 elemental metals, by 30% on average, where our limit for passing is 35%. The 6 vacancies were off by a factor of 1.6 on average (5 too high), and the 12 solutes in cobalt by a factor of 1.6 on average (11 too low). The worst was a magnetic solute, too low by a factor of 4.9 in r²SCAN, but within a quarter in three other functionals. The main method differed from 6 less certain values, among them Ru's only two, by a factor of 2.3 on average. We found no measurement for Rh, Ir or a compound.", "host": {"formula": "Al3Sc", "structure": "L12", "space group": "Pm-3m (221)", "a, b and c in r²SCAN, Å": [4.087, 4.087, 4.087]}, "defects": [{"defect": "Ag on the Sc site", "the added resistivity in the dilute limit, in µΩ·cm per at.%, as a mean over directions": {"r²SCAN": 19.9, "PBEsol": 20.9, "RPBE": 19.7, "LAK": 18.7}, "the methods' range, as % of their mean": 11, "that resistivity from the small cell, in r²SCAN": {"relaxed": 19.8, "with the host's atoms left on their sites": 18.6}, "the relaxed defect, in r²SCAN": {"nearest atoms' distances from it, Å (and those of their sites in the perfect crystal)": ["12 Al at 2.87 (2.89)"], "largest move of a host atom, Å": 0.02, "swelling of the crystal at a fixed number of sites, Å³, from the stress": 0.3, "Bader charge, e": -0.71, "host atoms' median Bader charges, e": {"Sc": 1.26, "Al": -0.42}}, "search": {"starts": 1}}, {"defect": "Ag on the Al site", "the added resistivity in the dilute limit, in µΩ·cm per at.%, as a mean over directions": {"r²SCAN": 5.89, "PBEsol": 5.68, "RPBE": 5.46, "LAK": 6.05}, "the methods' range, as % of their mean": 10, "that resistivity from the small cell, in r²SCAN": {"relaxed": 5.91, "with the host's atoms left on their sites": 5.55}, "the relaxed defect, in r²SCAN": {"nearest atoms' distances from it, Å (and those of their sites in the perfect crystal)": ["8 Al at 2.87 (2.89)", "4 Sc at 2.95 (2.89)"], "largest move of a host atom, Å": 0.06, "swelling of the crystal at a fixed number of sites, Å³, from the stress": 2.3, "Bader charge, e": -1.28, "host atoms' median Bader charges, e": {"Sc": 1.26, "Al": -0.42}}, "search": {"starts": 1}}], "where it sits": {"about": "Each place's energy over the lowest one's, in eV, with any host atom that it replaces returned to the crystal. Vibrations are left out, and this doesn't say how much dissolves. The energies depend on the host's chemical potentials, and are given at the two outer bounds, where one of its own point defects costs nothing. A compound that forms a second phase first can stop an eV or more short of either. A functional is left out if those defects lack it, or if in it they would form by themselves. A place that is lowest at both bounds is lowest at any composition, and otherwise these don't settle it.", "at the bound that is rich in Al": {"on the Sc site": {"r²SCAN": 0.25, "PBEsol": 0.14, "RPBE": 0.25}, "on the Al site": {"r²SCAN": 0.0, "PBEsol": 0.0, "RPBE": 0.0}}, "at the bound that is rich in Sc": {"on the Sc site": {"r²SCAN": 3.71, "PBEsol": 3.52, "RPBE": 3.22}, "on the Al site": {"r²SCAN": 0.0, "PBEsol": 0.0, "RPBE": 0.0}}, "halfway between those": {"on the Sc site": {"r²SCAN": 1.98, "PBEsol": 1.83, "RPBE": 1.73}, "on the Al site": {"r²SCAN": 0.0, "PBEsol": 0.0, "RPBE": 0.0}}}, "series": ["The resistivity of Ag in place of an atom in conductors for wiring", "The resistivity of foreign atoms on the Sc site of Al3Sc", "The resistivity of foreign atoms on the Al site of Al3Sc"], "structures, in r²SCAN": {"crystal": {"primitive vectors, Å": [[4.0871, 0.0, 0.0], [0.0, 4.0871, 0.0], [0.0, 0.0, 4.0871]], "atoms, Å": ["Sc 0 0 0", "Al 0 2.0435 2.0435", "Al 2.0435 0 2.0435", "Al 2.0435 2.0435 0"], "supercell, in primitive vectors": [[3, 0, 3], [0, 3, 3], [-3, 0, 3]]}, "Ag on the Sc site": {"place in the crystal, Å": [0.0, 0.0, 0.0], "nearest atoms, from there": ["Ag 0 0 0", "Al -2.032 -2.032 0", "Al 0 2.032 2.032", "Al 2.032 0 2.032", "Al 2.032 2.032 0", "Al 0 2.032 -2.032", "Al 2.032 0 -2.032", "Al 0 -2.032 -2.032", "Al 0 -2.032 2.032", "Al 2.032 -2.032 0", "Al -2.032 0 -2.032", "Al -2.032 0 2.032", "Al -2.032 2.032 0", "Sc 4.106 0 0", "Sc 0 0 4.106", "Sc 0 0 -4.106", "Sc 0 4.106 0", "Sc 0 -4.106 0", "Sc -4.106 0 0"]}, "Ag on the Al site": {"place in the crystal, Å": [0.0, 2.044, 2.044], "nearest atoms, from there": ["Ag 0 0 0", "Al -2.02 0 2.032", "Al 2.02 -2.032 0", "Al 2.02 0 -2.032", "Al 2.02 0 2.032", "Al 2.02 2.032 0", "Al -2.02 -2.032 0", "Al -2.02 0 -2.032", "Al -2.02 2.032 0", "Sc 0 -2.085 -2.085", "Sc 0 -2.085 2.085", "Sc 0 2.085 2.085", "Sc 0 2.085 -2.085", "Al 0 0 4.083", "Al 0 0 -4.083", "Al 0 4.083 0", "Al 0 -4.083 0", "Al 4.094 0 0", "Al -4.094 0 0", "Sc 4.083 -2.041 -2.041", "Sc 4.083 2.041 -2.041", "Sc 4.083 2.041 2.041", "Sc -4.083 -2.041 2.041", "Sc 4.083 -2.041 2.041", "Sc -4.083 -2.041 -2.041", "Sc -4.083 2.041 -2.041", "Sc -4.083 2.041 2.041"]}}, "run_times": ["r²SCAN relaxation of the perfect crystal in our DFT code (4 atoms): 6 s on 8 vCPUs (AMD EPYC).", "r²SCAN relaxations from several starts, without symmetry, in our DFT code, 2 runs (64 atoms): 199 to 641 s each on 16 vCPUs (AMD EPYC, Intel Xeon 6975P-C).", "r²SCAN search for lower electronic states in our DFT code, 2 runs (64 atoms): 140 to 462 s each on 16 vCPUs (AMD EPYC, Intel Xeon).", "PBEsol stresses of the perfect crystal, for its volume, in our DFT code (4 atoms): 9 s on 8 vCPUs (AMD EPYC).", "PBEsol search for lower electronic states in our DFT code, 2 runs (64 atoms): 45 to 101 s each on 16 vCPUs (AMD EPYC, Intel Xeon 6975P-C).", "RPBE stresses of the perfect crystal, for its volume, in our DFT code (4 atoms): 8 s on 8 vCPUs (AMD EPYC).", "RPBE search for lower electronic states in our DFT code, 2 runs (64 atoms): 135 to 136 s each on 16 vCPUs (Intel Xeon).", "r²SCAN relaxation in our DFT code, 2 runs (216 atoms): 129 to 134 s each on 16 vCPUs (Intel Xeon).", "r²SCAN residual resistivity in our DFT code, 6 runs (64 to 216 atoms): 38 to 567 s each on 16 vCPUs (AMD EPYC, Intel Xeon, Intel Xeon 6975P-C).", "PBEsol residual resistivity in our DFT code, 2 runs (216 atoms): 379 to 453 s each on 16 vCPUs (Intel Xeon, Intel Xeon 6975P-C).", "RPBE residual resistivity in our DFT code, 2 runs (216 atoms): 287 to 373 s each on 16 vCPUs (Intel Xeon, Intel Xeon 6975P-C).", "LAK stresses of the perfect crystal, for its volume, in our DFT code (4 atoms): 9 s on 8 vCPUs (AMD EPYC).", "LAK residual resistivity in our DFT code, 2 runs (216 atoms): 545 to 555 s each on 16 vCPUs (Intel Xeon, Intel Xeon 6975P-C).", "r²SCAN single point on the perfect supercell in our DFT code, 2 runs (64 to 216 atoms): 6 to 18 s each on 16 vCPUs (AMD EPYC).", "PBEsol single point on the perfect supercell in our DFT code (216 atoms): 18 s on 16 vCPUs (AMD EPYC).", "RPBE single point on the perfect supercell in our DFT code (216 atoms): 18 s on 16 vCPUs (AMD EPYC).", "r²SCAN stresses of the perfect crystal, for its volume, in our DFT code (4 atoms): 10 s on 8 vCPUs (AMD EPYC)."]}